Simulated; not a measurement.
{"material": "amorphous In₆₈Si₂₆Al₆ oxide", "nominal_atomic_percent": {"Al": 2.28, "In": 25.86, "O": 61.98, "Si": 9.89}, "how_its_cells_were_made": "The learned potential PET-MAD-S 1.6 cooled 6 melts of about 100 atoms (starting temperature 3700 to 3900 K) at 82 to 87 K/ps, with its pressure corrected to DFT's, to 45% of their starting temperature, and then to 300 K in a few ps. VASP, in r²SCAN+rVV10 without spin, then relaxed each glass's atoms and volume at 0 K. Springs kept the hot anions from pairing. So fast a quench leaves more disorder than a real glass has, and the composition may really crystallise or unmix.", "cells": 6, "density": {"method": "The volume that VASP's r²SCAN+rVV10 gave after the learned potential's quench.", "known_error": "It was 4% from the measured density (root mean square) in 45 oxide glasses and dense films.", "g_per_cm3": 5.52}, "thermal_conductivity": {"method": "Calculated by the harmonic theory of Allen and Feldman, in r²SCAN+rVV10 without spin, by our plane-wave PAW DFT code. That relaxed each cell's atoms again at its volume, to 0.003 eV/Å, and found its force constants by perturbation theory, at 500 eV and Γ. They were interpolated to 4×4×4 wavevectors, with the long-ranged forces of the Born charges. A mode's diffusivity sums its couplings to the others by the heat flux, and we gave that sum's delta function a Gaussian's standard deviation of 1.1 to 1.2 meV, which is four spacings of the lower half of the modes. The modes have Bose–Einstein statistics, and the structure is frozen at every temperature. Anharmonicity, the long free paths of sound waves, any electrons' heat and a film's interfaces are left out.", "known_error": "It usually reads low, and it failed its check on films. For about 55 bulk oxide glasses at room temperature, it gave a median 0.8 of the measured value, and 0.65 to 1.1 for eight in ten. About a quarter of those were measured as diffusivities, which we multiplied by our own heat capacities. For 19 oxide and nitride films the median was 0.8 too, but that range was 0.5 to 1.6, and it predicted the changes between one laboratory's films no better than assuming none. In–Zn and In–Ga–Zn oxides read 0.45 to 0.75, and no oxide of Hf or Zr could be checked. Other temperatures are nearly unchecked, and the cold values can be much lower still, as Si₃N₄'s was at 100 K.", "numerical_tests": "In tests on three to fourteen oxide cells each, other k-points, a higher cutoff or HSE06 moved the value at 300 K by under 2%. Twice the atoms moved Al₂O₃'s by 2%, and SiO₂'s by −1 ± 8%. VASP's force constants, with our own sum, agreed within 3% in two cells.", "cautions": ["Some of these results are doubtful; see the notes after them."], "at_300_k_w_per_m_k": 0.665, "its_standard_error_over_the_cells": 0.01, "by_cell_at_300_k_w_per_m_k": {"1": 0.627, "2": 0.63, "3": 0.707, "4": 0.688, "5": 0.675, "6": 0.662}, "thermal_diffusivity_at_300_k_mm2_per_s": 0.287, "by_temperature_w_per_m_k": {"100 K": 0.393, "150 K": 0.505, "200 K": 0.579, "250 K": 0.629, "300 K": 0.665, "400 K": 0.71, "500 K": 0.736, "600 K": 0.751}, "notes_on_the_results": {"cautions": ["In cell 4, some interpolated modes away from Γ are imaginary, and are left out."]}}, "minimum_thermal_conductivity": {"method": "Cahill and Pohl's formula, for comparison, with the speeds of sound from Voigt's averages of VASP's r²SCAN+rVV10 elastic constants. For those a learned potential proposed how the ions follow a strain.", "known_error": "For about 75 oxides and nitrides, the value at 300 K was a median 1.0 times the measured one, and 0.7 to 1.6 for eight in ten. Such cells' Young's moduli average about a fifth under the measured ones, so the speeds are probably a tenth low.", "longitudinal_and_transverse_speeds_km_per_s": [4.98, 2.48], "at_300_k_w_per_m_k": 0.9, "at_high_temperature_w_per_m_k": 1.0}, "thermodynamics": {"method": "Our harmonic sums over the same r²SCAN+rVV10 modes of our DFT code, at constant volume.", "known_error": "They weren't checked against measurements. They leave out anharmonicity, expansion, the glass transition and the configurational entropy.", "heat_capacity_j_per_g_k": {"100 K": 0.183, "150 K": 0.266, "200 K": 0.331, "250 K": 0.382, "300 K": 0.42, "400 K": 0.473, "500 K": 0.504, "600 K": 0.524}, "vibrational_entropy_at_300_k_j_per_k_and_mole_of_atoms": 19.7, "zero_point_energy_mev_per_atom": 74.7}, "vibrations": {"method": "Our sums over the same harmonic r²SCAN+rVV10 modes and Allen–Feldman diffusivities of our DFT code, with the cells pooled. A participation ratio is 1 where all atoms share a mode's energy equally.", "known_error": "They weren't checked against measurements. In four cells of various glasses, VASP's wavenumbers agreed within about 5 cm⁻¹ (root mean square). So small a cell describes the lowest band poorly, and overstates a localised mode's participation ratio.", "columns": ["per cent of the modes", "their mean diffusivity in mm²/s", "per cent of the conductivity at 300 K", "their mean participation ratio at Γ", "per cent of the infrared intensity at Γ, by the Born charges of every cell"], "by_wavenumber_per_cm": {"0 to 100": [10.4, 0.536, 26.5, 0.23, 1.4], "100 to 200": [19.2, 0.383, 33.9, 0.33, 6.4], "200 to 300": [14.6, 0.25, 15.7, 0.36, 9.4], "300 to 400": [11.6, 0.183, 8.2, 0.29, 9.3], "400 to 500": [11.9, 0.183, 7.2, 0.27, 14.6], "500 to 600": [11.0, 0.179, 5.5, 0.24, 13.1], "600 to 700": [6.4, 0.096, 1.4, 0.1, 7.2], "700 to 800": [2.6, 0.047, 0.2, 0.06, 4.4], "800 to 900": [4.8, 0.063, 0.4, 0.08, 12.1], "900 to 1000": [5.2, 0.134, 0.8, 0.1, 15.0], "1000 to 1100": [2.2, 0.095, 0.2, 0.05, 6.6], "1100 to 1200": [0.2, 0.017, 0.0, 0.02, 0.5]}}, "dielectric_response": {"method": "Perturbation theory in r²SCAN+rVV10 by our DFT code, on a shifted 2×2×2 mesh, with the ions' part from the harmonic modes at Γ. One soft mode can dominate that part in a cell, so these are medians over every cell.", "known_error": "These weren't themselves checked against measurements. In 356 oxide cells both constants were a median 2% above those of a method in VASP, whose static constant erred by about 25% against measured oxides. That one was 1.6 to 1.8 times too high for five of nine films with much La or Zr, and only 0.4 to 0.6 of the four highest measured constants, those of Nb₂O₅, SrTa₂O₆, LaLuO₃ and a bismuth borate.", "electronic_dielectric_constant": 3.68, "static_dielectric_constant": 13.0, "mean_born_charges_e": {"Al": 2.81, "In": 3.25, "O": -1.97, "Si": 3.22}}, "run_times": ["r²SCAN+rVV10 relaxation, perturbation theory with a field and Allen–Feldman sums in our DFT code, 6 runs (100 atoms): 503 to 683 s each on 16 vCPUs (AMD EPYC)."]}